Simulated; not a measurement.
{"formula": "C18H8B2N4O4", "space_group": "P-1", "property": "refractive index and optical absorption", "method": {"name": "r²SCAN+rVV10 by independent particles, moved to HSE06's gap, without excitons, local fields, phonons or spin–orbit coupling", "program": "dft", "known_error": "In our tests on three crystals of molecules or rare-gas atoms the refractive index was 6 to 9% too high, partly because their relaxed cells are denser than the measured ones."}, "notes": ["Local fields, which are strong in a molecule or a molecular ion, would lower the index most along its bonds, and can halve the birefringence, though they hardly changed a carbonate's.", "The onsets rest on HSE06's gap, which is too narrow in such crystals, and leave out excitons, which lower a real edge and so take back much of that error, or reverse it. In our two tests, that gap lay 0.3 and 0.4 eV above the measured edge of absorption.", "Coordinates of k are in the reciprocal axes of the conventional cell."], "caution": "Some of these results are doubtful; see the notes after them.", "structure": {"cell": {"a": 5.755, "b": 5.941, "c": 12.451, "alpha": 100.1, "beta": 95.9, "gamma": 107.95}, "sites": [["C", "2i", 0.0434, 0.2751, 0.0818], ["C", "2i", 0.068, 0.6036, 0.985], ["C", "2i", 0.1336, 0.3905, 0.7473], ["C", "2i", 0.1292, 0.6951, 0.6497], ["C", "2i", 0.1246, 0.4181, 0.3867], ["C", "2i", 0.1216, 0.7234, 0.2895], ["C", "2i", 0.2652, 0.604, 0.7172], ["C", "2i", 0.257, 0.6292, 0.3579], ["C", "2i", 0.3246, 0.7105, 0.027], ["H", "2i", 0.232, 0.3072, 0.798], ["H", "2i", 0.2153, 0.8896, 0.2646], ["H", "2i", 0.4628, 0.6911, 0.7445], ["H", "2i", 0.4529, 0.7179, 0.3882], ["B", "2i", -0.0007, 0.1007, 0.4607], ["O", "2i", 0.2095, 0.8945, 0.6049], ["O", "2i", 0.2075, 0.2913, 0.4547], ["N", "2i", 0.1323, 0.1695, 0.1332], ["N", "2i", 0.467, 0.2044, 0.9365]], "relaxed_in": "r²SCAN+rVV10", "starting_structure": "a measured one from the Crystallography Open Database"}, "values": {"refractive_index_at_long_wavelengths": 1.99, "electronic_permittivity": 4.04, "refractive_index_at_589_nm": 1.64, "refractive_index_at_589_nm_by_polarisation": {"at 14° from c": 0.92, "at 35° from a": 1.95, "at 50° from b": 2.05}, "birefringence_at_long_wavelengths": 0.646, "birefringence_at_589_nm": 1.126, "abbe_number": null, "onset_of_direct_absorption_at_1_per_μm_eV": 1.44, "onset_above_band_gap_eV": 0.36, "onset_of_direct_absorption_at_10_per_μm_eV": 1.5, "direct_absorption_at_589_nm_per_μm": 5.0, "efficiency_of_an_ideal_solar_cell_0.5_μm_thick_by_direct_absorption_percent": 18.8}, "ground_state": {"method": "r²SCAN+rVV10", "program": "dft", "energy_above_hull_meV_per_atom": 457, "magnetic_order": "none"}, "notes_on_the_results": {"notes": ["Every transition is moved up by 0.56 eV, which makes the least direct gap 1.44 eV, as in HSE06. The band gap in HSE06 is 1.08 eV, and without phonons nothing is absorbed between the two.", "The transition across r²SCAN+rVV10's least direct gap, at the zone-boundary point k = (0.5, 0, −0.5), is weak: its Kane energy 2|p|²/m is 0.15 eV, as a mean over polarisations. The first transition at that point whose mean Kane energy is 1 eV or more lies 2.68 eV higher. But absorption is strong just above that gap, so the transition across the least direct gap doesn't describe the edge.", "Some polarisation reaches 1 per μm at 1.44 eV, and each has done so by 1.92 eV. But they don't all reach it at once until 4.15 eV.", "Up to 8 eV, the mean ε₂, smoothed by 0.1 eV, has 5 peaks, of which the lowest in energy and the most prominent are 4.2 at 1.6 eV, 2.9 at 3.6 eV, 3.0 at 5.2 eV and 3.9 at 6.3 eV.", "Light of 589 nm lies above the direct gap, so the index there is the real part of a complex one, which we haven't tested and which can change fast with the wavelength. The mean index rises by 0.0684 from 656 to 486 nm, for an Abbe number of 9.4, which doesn't count, since the crystal absorbs at or near those wavelengths.", "The mean indices, the absorption, its onsets and the efficiency are from n and k averaged over the three principal polarisations, whose permittivities are the eigenvalues of the complex tensor. The electronic permittivity is the mean of those eigenvalues in the static limit, and so needn't be the mean index squared. At 589 nm the three polarisations have indices of 0.92, 1.96 and 2.04, and coefficients 4πk/λ of 13, 0.76 and 0.97 per μm. The onsets that are given for single polarisations are for linear ones, which needn't be these. Where the polarisations differ much, a real film or powder can be far from their mean, depending on its grains' size and orientation.", "Sunlight (AM1.5G) offers 44.6 mA/cm² above the band gap of 1.08 eV, of which a film 500 nm thick on a mirror, with no reflection at its front, absorbs 26.5 by direct transitions. With only the radiative loss of a perfect absorber with that gap, a film's efficiency would be 18.8%. With so indirect a gap a real film also absorbs with a phonon's help, as silicon does, and could be far more efficient.", "At photon energies where a polarisation has a negative ε₁ and an ε₂ under 0.05, it reflects light and hardly absorbs it, so its k counts as zero in the absorption, the onsets and the efficiency.", "The remaining notes are on the crystal's structure and ground state.", "Its volume ends 6% smaller than in the measured structure from which it began. The calculation leaves out thermal and zero-point expansion.", "In our tests on crystals of molecules, so narrow a gap in r²SCAN+rVV10 was typically 25 to 40% narrower than HSE06's, which may itself be too narrow."]}, "run_times": {"this_property": ["HSE06 single point with band energies (36 atoms, 50 k-points, bands at 9 k-points): 37 s on 32 vCPUs (Intel Xeon).", "r²SCAN+rVV10 single point with independent-particle optics (36 atoms, 96 k-points, 157 bands, k·p interpolation between the k-points): 77 s on 16 vCPUs (Intel Xeon).", "r²SCAN+rVV10 single point with independent-particle optics (36 atoms, 96 k-points, 1 k-point for the optics, 44 empty bands): 29 s on 16 vCPUs (AMD EPYC).", "Together these used 48 vCPU-minutes."]}}